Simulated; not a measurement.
{"formula": "MnFeF5", "space_group": "C2/c", "property": "band gap and magnetic moments under pressure", "method": {"name": "r²SCAN+U (U = 1.7 eV on Mn and 2.5 eV on Fe), from cells of slightly less and more volume with the shape and atoms relaxed, at 0 K", "program": "dft", "known_error": "In our tests of r²SCAN on nine mostly stiff crystals without moments, the gap's dE/d ln V was on average 1.0 eV from the measured one and its dE/dP 7 meV per GPa, though a soft crystal's error per GPa can be many times that, and those tests say nothing of a magnet's slopes."}, "notes": ["The remaining notes are on the crystal's structure and ground state.", "A non-collinear magnetic order, of which none was calculated, may be lower.", "In our tests on five chlorides and bromides, the gap in r²SCAN with a U was up to 1.5 eV too narrow. We have tested no fluoride, whose gap may be several eV too narrow.", "r²SCAN+U can choose the wrong magnetic order, or give one to a crystal that really has none."], "caution": "Some of these results are doubtful; see the notes after them.", "structure": {"cell": {"a": 8.672, "b": 6.299, "c": 7.5, "beta": 115.89}, "sites": [["Mn", "4e", 0, 0.4653, 0.25], ["Fe", "4a", 0, 0, 0], ["F", "4e", 0, 0.1034, 0.25], ["F", "8f", 0.0216, 0.2998, 0.9613], ["F", "8f", 0.242, 0.0367, 0.6308]], "relaxed_in": "r²SCAN+U (U = 1.7 eV on Mn and 2.5 eV on Fe)", "starting_structure": "a calculated one from the Alexandria database"}, "values": {"gap_slope_with_pressure_meV_per_GPa": null, "gap_slope_with_log_volume_eV": null, "least_direct_gap_slope_with_log_volume_eV": null, "log_moment_slope_with_log_volume": 0.1, "hydrostatic_bulk_modulus_GPa": 83.0}, "ground_state": {"method": "r²SCAN+U", "program": "dft", "energy_above_hull_meV_per_atom": 17, "band_gap_eV": 1.7, "magnetic_order": "ferrimagnetic"}, "notes_on_the_results": {"notes": ["With 2% less and more volume (steps of 0.02 in ln V), and the shape and atoms relaxed, in the same magnetic order, the pressure changes by +1.67 and −1.65 GPa, which is a bulk modulus of 83.0 GPa. Each 1% of volume changes a by 0.31%, b by 0.36% and c by 0.35%, and the angles too.", "The r²SCAN+U gap changes by −67 meV when squeezed and by +81 meV when stretched. Those make no single slope. The squeezed side alone gives a dE/d ln V of 3.35 eV and the stretched side 4.05, and neither counts as a result.", "The least direct gap changes by −72 meV when squeezed and by +83 meV when stretched. Those make no single slope. The squeezed side alone gives a dE/d ln V of 3.58 eV and the stretched side 4.17, and neither counts as a result.", "The integral of the spin density's size, which is 1.37 μB per atom, changes by −0.19% when squeezed and by +0.20% when stretched, so d ln m/d ln V is 0.10."]}, "run_times": {"this_property": ["r²SCAN+U relaxation in a fixed cell, 9 runs (14 atoms, 245 k-points, spin-polarised): from 16 s (1 step) to 35 s (4 steps) on 16 vCPUs (AMD EPYC), summing to 3.9 min.", "r²SCAN+U single point with band energies, 3 runs (14 atoms, 245 k-points, bands at 62 k-points, spin-polarised): 16 to 26 s each on 16 vCPUs (AMD EPYC), summing to 63 s.", "Together these used 79 vCPU-minutes."]}}